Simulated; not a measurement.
{"formula": "Cs2LiIrBr6", "space_group": "P-3m1", "property": "refractive index and optical absorption", "method": {"name": "r²SCAN+rVV10 by independent particles, moved to HSE06's gap, without excitons, local fields, phonons or spin–orbit coupling", "program": "dft", "known_error": "In our tests on 54 crystals with direct gaps over 1.2 eV, it missed the refractive index measured below the gap by 3% on average, while Abbe numbers were about a quarter too high, and absorption near the edge was often only half the measured."}, "notes": ["If p, d or f levels of Ir form a band edge, spin–orbit coupling mixes them, which can brighten a weak or forbidden transition, though not one that parity forbids.", "If this gap lies between the filled and the empty d levels of Ir, excitations within that shell can absorb light far below it.", "The onsets share the error of HSE06's gap. In our tests on nine compounds of Pd, Pt or Ir without moments, none an oxide, fluoride or chloride, HSE06 missed the measured gap by 0.3 eV on average, either way.", "The remaining notes are on the crystal's structure and ground state.", "In our tests on compounds of Rh, Ir, Pd, Pt or Au with oxygen or a halogen, the gap in r²SCAN+rVV10 was typically 30 to 50% narrower than HSE06's, which may itself be too wide.", "With spin–orbit coupling a gap in r²SCAN+rVV10 is usually too narrow, so it needn't be nearer the real one than the gap without."], "caution": "Some of these results are doubtful; see the notes after them.", "values": {"refractive_index_at_long_wavelengths": 1.93, "electronic_permittivity": 3.73, "refractive_index_at_589_nm": 1.99, "refractive_index_at_589_nm_by_polarisation": {"across c": 1.99, "along c": 1.98}, "birefringence_at_long_wavelengths": 0.005, "birefringence_at_589_nm": 0.008, "abbe_number": 22, "onset_of_direct_absorption_at_1_per_μm_eV": 3.3, "onset_above_band_gap_eV": 0.26, "onset_of_direct_absorption_at_10_per_μm_eV": 4.48, "direct_absorption_at_589_nm_per_μm": 0, "efficiency_of_an_ideal_solar_cell_0.5_μm_thick_by_direct_absorption_percent": 2.2}, "structure": {"cell": {"a": 7.444, "c": 6.305}, "sites": [["Cs", "2d", "1/3", "2/3", 0.2507], ["Li", "1a", 0, 0, 0], ["Ir", "1b", 0, 0, 0.5], ["Br", "6i", 0.1594, 0.8406, 0.7286]], "relaxed_in": "r²SCAN+rVV10", "starting_structure": "a calculated one, made by putting other elements into a structure from the Materials Project or the Crystallography Open Database and relaxing it with the learned potential PET-OMat"}, "ground_state": {"method": "r²SCAN+rVV10", "program": "dft", "energy_above_hull_meV_per_atom": 0, "magnetic_order": "none"}, "notes_on_the_results": {"notes": ["Every transition is moved up by 1.06 eV, which makes the least direct gap 3.06 eV, as in HSE06. The band gap in HSE06 is 3.04 eV, and without phonons nothing is absorbed between the two.", "The transition across r²SCAN+rVV10's least direct gap, at L, is forbidden or nearly so: its Kane energy 2|p|²/m is under 0.01 eV. The first transition at that point whose mean Kane energy is 1 eV or more lies 2.27 eV higher.", "The polarisations' onsets lie close together: their spread, from where one reaches 1 per μm to where all do, is 0.03 eV.", "Up to 10 eV, the mean ε₂, smoothed by 0.1 eV, has peaks of 0.33 at 3.6 eV, 4.2 at 5.1 eV and 5.4 at 6.8 eV.", "Sunlight (AM1.5G) offers 1.7 mA/cm² above the band gap of 3.04 eV, of which a film 500 nm thick on a mirror, with no reflection at its front, absorbs 0.9. With only the radiative loss of a perfect absorber with that gap, a film's efficiency would be 2.2%.", "Spin–orbit coupling, which is left out, narrows the least direct gap by 0.14 eV, and may move the onsets by as much."]}, "run_times": {"this_property": ["HSE06 single point with band energies (10 atoms, 36 k-points, bands at 3 k-points): 19 s on 16 vCPUs (AMD EPYC).", "r²SCAN+rVV10 single point with independent-particle optics (10 atoms, 80 k-points, 99 bands, k·p interpolation between the k-points): 35 s on 4 vCPUs (Intel Xeon).", "r²SCAN+rVV10 single point with independent-particle optics (10 atoms, 80 k-points, 1 k-point for the optics, 25 empty bands): 28 s on 4 vCPUs (Intel Xeon).", "Together these used 9.3 vCPU-minutes."]}}